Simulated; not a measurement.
{"formula": "Cs2U2O5F2", "space_group": "C2/m", "property": "altermagnetism and spin splitting", "method": {"name": "r²SCAN+U (U = 1 eV on uranium)", "program": "dft", "known_error": "Its classing of a given order agreed with a second analysis for all 137 antiferromagnets in our tests, so it is as sure as the calculated order and structure."}, "notes": ["The values leave out spin–orbit coupling.", "The remaining notes are on the crystal's structure and ground state.", "The moments on uranium are the spins alone, without the orbital moment, which opposes the spin and is usually as large or larger. The real moments on uranium, and their order, may be quite different, or they may vanish.", "In our tests on UO₂, CeO₂ and CeF₃, the gap in r²SCAN+U was about 1 to 3 eV too narrow (against the measured gaps in Chen and Kaltsoyannis, J. Phys. Chem. C 126, 11426, 2022; Lukens et al., Chemical Science, 2023; and Itoh et al., Journal of Luminescence, 2009).", "With spin–orbit coupling a gap in r²SCAN+U is usually too narrow, so it needn't be nearer the real one than the gap without.", "r²SCAN+U can choose the wrong magnetic order, or give one to a crystal that really has none."], "values": {"is_altermagnet": false, "largest_spin_moment_within_a_sphere_μB": 0.81}, "structure": {"cell": {"a": 14.408, "b": 4.343, "c": 7.826, "beta": 112.85}, "sites": [["Cs", "4i", 0.3951, 0, 0.5835], ["U", "4i", 0.1502, 0, 0.0051], ["O", "2a", 0, 0, 0], ["O", "4i", 0.2026, 0, 0.2686], ["O", "4i", 0.3118, 0, 0.0068], ["F", "4i", 0.0823, 0, 0.7034]], "relaxed_in": "r²SCAN+U (U = 1 eV on uranium)", "starting_structure": "a calculated one, made by putting other elements into a structure from the Materials Project or the Crystallography Open Database and relaxing it with the learned potential PET-OMat"}, "ground_state": {"method": "r²SCAN+U", "program": "dft", "energy_above_hull_meV_per_atom": 37, "magnetic_order": "antiferromagnetic"}, "notes_on_the_results": {"notes": ["In the calculated order, spins are opposed in all of the U–U pairs at 3.63 Å and in all at 4.30 Å. The real crystal's pattern can be another.", "It isn't an altermagnet, since an inversion takes one spin's atoms to the other's, which makes the two spins' bands the same at every k-point. None of the orders that were searched is one."]}}